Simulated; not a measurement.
{"formula": "Co3Ir", "space_group": "P6_3/mmc", "property": "magnetic ground state among collinear orders", "method": {"name": "r²SCAN", "program": "dft", "known_error": "On metals of V to Ni other than oxides and halides in our tests, it told rightly whether a magnet has a net moment or is an antiferromagnet in 82 of 96, made strong magnets' net moments 14% too large on average, and gave moments to 13 of 22 that have no magnetic order. Its competing phases and elements may have used one too. Put on one zero, their energies agreed within 0.13 meV per atom in nine of ten, but about one magnetic run in fifty ended in another state."}, "notes": ["The moments are spins alone, and a site's is that within a sphere whose radius is about 0.4 of its atom's shortest bond.", "The values with spin–orbit coupling rest on a further run, with no atom moved and the spins started along c. All the others leave it out.", "Moments that are too large can reverse the polarisation's sign, as they do in iron.", "r²SCAN puts the magnetic metals Cr, Fe and Co too low in energy beside many of their compounds, so one that has been made can seem unstable, most of all where that element is among its competing phases.", "In our tests r²SCAN made most magnetic metals' net moments too large, a few by over half. A weak moment can be several times too large, and even a large one may not be real.", "The magnetic orders were compared without spin–orbit coupling, which is strong on Ir, and can change which is lowest."], "caution": "Some of these results are doubtful; see the notes after them.", "values": {"magnetic_order": "ferromagnetic", "kind_of_order_is_decided_in_this_method": true, "net_moment_μB_per_formula_unit": 6.48, "magnetisation_T": 1.6, "site_moments_μB": {"Co": 2.02, "Ir": 0.82}, "spin_polarisation_at_fermi_level_percent": -59, "with_spin_orbit": {"sizes_of_spin_moments_μB": {"Co": 2.02, "Ir": 0.8}, "net_spin_moment_μB_per_formula_unit": 6.45}, "without_it_on_the_same_k_points": {"sizes_of_spin_moments_μB": {"Co": 2.03, "Ir": 0.83}, "net_spin_moment_μB_per_formula_unit": 6.52}, "list_of_orders": [{"order": "parallel spins", "energy_meV_per_magnetic_atom": 0}, {"order": "spins opposed in none of the Co–Co pairs at 2.51 Å and 1/3 of the Co–Ir pairs at 2.57 Å (0.3 μB on Ir)", "energy_meV_per_magnetic_atom": 84}, {"order": "spins opposed in 1/3 of the Co–Co pairs at 2.51 Å and 1/4 of the Co–Ir pairs at 2.57 Å (0.4 μB on Ir)", "energy_meV_per_magnetic_atom": 124}]}, "structure": {"cell": {"a": 5.144, "c": 4.113}, "sites": [["Co", "6h", 0.8377, 0.6754, 0.25], ["Ir", "2c", "1/3", "2/3", 0.25]], "relaxed_in": "r²SCAN", "starting_structure": "a calculated one from the Open Quantum Materials Database"}, "ground_state": {"method": "r²SCAN", "program": "dft", "energy_above_hull_meV_per_atom": 16}, "notes_on_the_results": {"notes": ["By their coarse meshes of k-points, the list's energies can be several meV off.", "The polarisation is averaged over about 0.1 eV, and is negative since it favours the minority spin.", "This is the lowest state found from 12 collinear starts. The list's distances and energies, per Co, are from rougher runs with fewer k-points, on the structure relaxed from parallel spins. With the two compared states relaxed and with the full k-points, the best other state lies 59 meV per Co higher. The list leaves out further states, from +226 up.", "The best other state, which lay at +84 meV per Co in the rougher runs, has relaxed into a structure that differs from the ground state's by a strain of up to 2.1% and shifts of up to 0.06 Å. A start with parallel spins that is relaxed from there reaches no clearly lower form."]}}